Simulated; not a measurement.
{"formula": "Li(O2)4", "space_group": "R-3m", "property": "a calculation that gave no result", "of": {"calculation": "a sum over the Fermi surface"}, "method": {"name": "a sum over the Fermi surface, for the crystal as relaxed in r²SCAN", "program": "dft"}, "notes": ["The remaining notes are on the crystal's structure and ground state.", "r²SCAN can give a metal moments that are too large, or that the real one lacks, and can choose the wrong order."], "caution": "The crystal's structure or ground state is in some doubt; see the notes after the results.", "structure": {"cell": {"a": 5.764, "c": 11.387}, "sites": [["Li", "3a", 0, 0, 0], ["O", "6c", 0, 0, 0.4472], ["O", "18h", 0.1661, 0.8339, 0.7789]], "relaxed_in": "r²SCAN", "starting_structure": "a calculated one from the Materials Project"}, "ground_state": {"method": "r²SCAN", "program": "dft", "energy_above_hull_meV_per_atom": 56, "magnetic_order": "ferrimagnetic", "kind_of_order_is_decided_in_this_method": false}, "notes_on_the_results": {"notes": ["The sums over the Fermi surface didn't settle. Its pockets are too small for the densest k-meshes that were used.", "The remaining notes are on the crystal's structure and ground state.", "The crystal's relaxation moved far from the starting structure.", "The crystal's relaxation began in space group C2 with 9 atoms in the primitive cell, and ended within 0.03 Å of the higher symmetry of space group R-3m.", "The magnetic order is undecided, since the lowest states are too close to rank with confidence.", "The crystal's O₂ or O₃ groups have unpaired electrons, which r²SCAN spreads into a band. The superoxides of K, Rb and Cs are really insulators (Kováčik et al., 2012, arXiv:1206.1423), and this crystal may well be one too."]}, "run_times": {"this_calculation": ["r²SCAN single point with band energies, 13 runs (9 atoms, 384 k-points, spin-polarised): from 15 s (bands at 179 k-points) to 69 s (bands at 1,547 k-points) on 16 vCPUs (AMD EPYC), summing to 8.8 min.", "BoltzTraP2, band interpolation and Boltzmann transport, 3 runs (9 atoms, 3 bands): from 4 s (179 irreducible k-points) to 10 s (1,363 irreducible k-points) on 4 vCPUs (AMD EPYC), summing to 18 s.", "BoltzTraP2, band interpolation and Boltzmann transport, 2 runs (9 atoms, 3 bands): 34 s (3,876 irreducible k-points) and 5.1 min (10,833 irreducible k-points) on 32 vCPUs (AMD EPYC).", "Together these used 5.4 vCPU-hours."]}}